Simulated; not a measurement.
{"formula": "Hg5I2", "space_group": "C2/m", "property": "band gap", "method": {"name": "HSE06, without phonons or spin–orbit coupling, but for the values that name the coupling", "program": "dft", "known_error": "In our tests on 27 semiconductors to which it gave under 1 eV, HSE06 missed the measured gap by 0.2 eV on average."}, "notes": ["HSE06's band edges were sought on its k-mesh, at points where the ground state's bands lie at or near their edges, and where its own levels pointed to a narrower gap. So a place that symmetry doesn't fix is usually taken from those bands, and is only rough.", "The change that spin–orbit coupling makes to the gap is from HSE06 made self-consistent with it.", "In our tests on 16 gaps under 4 eV, HSE06 with the coupling was 0.2 eV narrower than measured on average, and it can be 1 eV narrower in an ionic crystal.", "Coordinates of k are in the reciprocal axes of the conventional cell."], "values": {"band_gap_eV": 0.63, "gap_type": "indirect", "valence_top_at": "near k = (0.73, 0, 0.06)", "conduction_bottom_at": "Γ", "least_direct_gap_eV": 1.05, "least_direct_gap_at": "Γ", "band_gap_with_spin_orbit_eV": 0.49, "least_direct_gap_with_spin_orbit_eV": 0.9}, "structure": {"cell": {"a": 11.493, "b": 6.673, "c": 6.926, "beta": 124.67}, "sites": [["Hg", "2a", 0, 0, 0], ["Hg", "4e", 0.25, 0.25, 0], ["Hg", "4i", 0.1267, 0, 0.5396], ["I", "4i", 0.3929, 0, 0.628]], "relaxed_in": "r²SCAN+rVV10", "starting_structure": "a calculated one from the Alexandria database"}, "ground_state": {"method": "r²SCAN+rVV10", "program": "dft", "energy_above_hull_meV_per_atom": 17, "band_gap_eV": 0.68, "band_gap_with_spin_orbit_eV": 0.52, "magnetic_order": "none"}, "run_times": {"this_property": ["HSE06 single point with band energies, 2 runs (7 atoms): 14 s (16 k-points, bands at 2 k-points) and 26 s (4×4×4 k-mesh, bands at 6 k-points) on 16 vCPUs (Intel Xeon).", "HSE06+SOC single point with band energies (7 atoms, 16 k-points, bands at 2 k-points): 98 s on 16 vCPUs (Intel Xeon).", "Together these used 37 vCPU-minutes."]}}